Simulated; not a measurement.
{"step": "MoO(NH3)Cl2* → MoOCl2* + NH3*", "face": "β-Mo₂N(001)", "about": "Part of a network of reactions for the thermal atomic layer deposition of Mo2N on itself. The slab was cut from the crystal at rev-vdW-DF2's lattice (a = 4.244, c = 7.987 Å), and is 10.3 Å thick, with its lowest 67% of atoms held and Mo and N outermost. In rev-vdW-DF2 it had the lowest surface energy of 12 endings with the film's own formula, of 8 low-index faces that aren't polar, each in its smallest cell. In rev-vdW-DF2's tests of this slab with Cl, CO and an adatom, a finer k-mesh than the energies' moved an energy of adsorption by up to 0.03 eV (1.3%), a wider cell (where the site was the same) by 0.01 eV (0.4%), and more held layers by 0.01 eV (0.6%), where the percentages are of those energies' mean size. In rev-vdW-DF2 3.5% of the bulk crystal's phonon modes are imaginary, down to 125i cm⁻¹, so it may distort, though this slab didn't. By that functional's static energies this ending would take up more N wherever the film is stable, so a lone fragment here binds to a face that would probably be partly covered. Vibrations are taken on a rigid slab, so by the reduced mass the stretch of a bond to one of its N, other than H's, can be a quarter or more too low. The film is taken to be this form of the crystal, though it may grow in another, or be amorphous.", "method": "Plane-wave PAW DFT in our DFT code. rev-vdW-DF2 made the structures and vibrations, from starts that learned potentials proposed, and r²SCAN+rVV10, optB88-vdW and RPBE are single points on those structures. optB88-vdW is close kin to rev-vdW-DF2, so their agreement shows little, and RPBE has no dispersion, so it binds large fragments too weakly. A star marks what is adsorbed. Each fragment is alone in its cell on a clean face, where a film that grows is crowded and rough. Energies are electronic, with no zero-point energy unless they say so. The slab is Mo72N36, with its lowest 72 atoms held, in a cell of 1.08 nm² by 27.5 Å, with a dipole correction. Its k-mesh is 2×2 shifted for structures and 3×3 shifted for energies, which are extrapolated from a Gaussian smearing of 0.2 eV. Each energy had a search for lower electronic states. rev-vdW-DF2's also tested for a magnet, and the other methods have spin only where it found one. Wavenumbers are with the slab held still, so by the reduced mass the stretch of a bond to one of its atoms is too low, by up to about half where that atom is much the lighter. Reactants and products are each at their lowest found, and apart, from runs that aren't among those timed here. Atoms count as bonded within 1.22 times the sum of their covalent radii plus 0.1 Å, and hollows of different stacking aren't told apart.", "search": "The learned potential PET-MAD began 18 scans and 40 guesses with the bonds half made, and refined the lowest, which it also tried at 24 other places. Another learned potential climbed from 32 copies of the lowest tops. DFT tried 2 of the lowest paths, and a lower one may exist. Moves between sites and conformers are taken to be faster than the step. One calculator jumped between all these structures, which is the likely cause of any warning on its trajectory's energy.", "known_errors": ["Against 15 barriers of small molecules on Ru, Rh, Ir and NiAl, derived from measurements (three are those of functionals that match molecular beams, one of them RPBE), the mean absolute error was 0.41 eV (46% of the mean size) in rev-vdW-DF2, 0.50 (55%) in r²SCAN+rVV10, 0.35 (39%) in optB88-vdW and 0.16 (18%) in RPBE. On average rev-vdW-DF2 put the 7 from the gas 0.56 eV (77%) too low, the 5 splittings on the surface 0.29 eV (31%) too low and the 3 recombinations 0.28 eV (22%) too high. In rev-vdW-DF2, 29 differences between them of over 0.2 eV (0.87 on average) were 58% off, and 86% had the right sign. So rev-vdW-DF2 missed our pass mark (0.2 eV and 25%, with differences under 50% off and 85% right in sign). RPBE met it. Trends between faces are barely tested. No measured case had a halogen, a precursor or a large ligand, or was on Mo or a silicide.", "In all 26 whole reactions that were checked against tabulated enthalpies (of metal halides, carbonyls and RuO₄), all four methods put the way from the gaseous precursor to the film too far uphill, by a mean 1.6 to 1.9 eV a molecule (47% to 57% of the mean size). Their spread doesn't show this error, and how it's shared among the steps is unknown.", "A random 162 steps were searched again on PET-MAD alone, about three times as hard and from another seed. In rev-vdW-DF2 its top was over 0.1 eV lower (about 14% of a typical barrier) in 24, and that much higher in 11. Only 10 of the lower ones were converged saddles that lead to the products, and those were at most 0.5 eV lower.", "As a test of the program alone, VASP made r²SCAN+rVV10 single points on the same structures for 1099 steps of smaller fragments without spin. Its barriers differed from our DFT code's by a mean 0.004 eV (0.6% of their mean size), and by at most 0.03."], "outcome": "The top is a saddle that was converged on DFT's forces, with a negative curvature along its mode. DFT relaxations from its two sides gave the structures before and after it. Those could stop at 0.05 eV/Å, so either may be a shelf and no true minimum.", "top_above_the_reactants_eV": {"r²SCAN+rVV10": 0.62, "optB88-vdW": 0.59, "RPBE": 0.74}, "reaction_energy_eV": {"rev-vdW-DF2": -0.03, "r²SCAN+rVV10": 0.03, "optB88-vdW": -0.03, "RPBE": 0.08, "range": "0.11 eV, of values near zero (0.06 eV without RPBE)", "signs": "too near zero to tell"}, "rates": {"about": "By transition-state theory, at kT/h over the highest in free energy of the top and the two sides, with no tunnelling, diffusion or count of equivalent paths. Where two fragments meet, a constant is per site, and is to be multiplied by both coverages. The adsorbate's atoms vibrate harmonically on a rigid slab, with imaginary modes and those under 50 cm⁻¹ raised to that, which understates the entropy of what is loosely bound.", "°C": [200, 300, 400], "forward": {"rev-vdW-DF2_zero_point_change_to_the_top_eV": -0.04, "rev-vdW-DF2_prefactor_over_the_top_at_300_°C_per_s": "1.0e+12", "log10_rate_constant_per_s": {"rev-vdW-DF2": [6.4, 7.4, 8.1], "r²SCAN+rVV10": [5.8, 6.9, 7.6], "optB88-vdW": [6.1, 7.2, 7.9], "RPBE": [4.6, 5.9, 6.8], "range": [1.8, 1.5, 1.3], "range_without_RPBE": [0.6, 0.5, 0.5]}}, "backward": {"rev-vdW-DF2_zero_point_change_to_the_top_eV": -0.03, "rev-vdW-DF2_prefactor_over_the_top_at_300_°C_per_s": "8.7e+11", "log10_rate_constant_per_s": {"rev-vdW-DF2": [5.9, 7.0, 7.7], "r²SCAN+rVV10": [5.9, 7.0, 7.7], "optB88-vdW": [5.7, 6.8, 7.6], "RPBE": [5.3, 6.5, 7.3], "range": [0.6, 0.5, 0.4], "range_without_RPBE": [0.2, 0.2, 0.1]}}}, "in_rev-vdW-DF2": {"apart": {"MoO(NH3)Cl2*": "Mo to 4 Mo; Cl to 1 Mo (×2); O to 1 Mo", "MoOCl2*": "Mo to 4 Mo; Cl to 1 Mo (×2); O to 1 Mo", "NH3*": "N to 1 Mo"}, "along_the_path": {"before": {"eV_against_the_top_on_the_structures_mesh": -0.53, "parting_Mo1–N4_Å": 2.27, "bonded": "Mo to 4 Mo; Cl to 1 Mo (×2); O to 1 Mo"}, "top": {"eV_against_the_top_on_the_structures_mesh": 0.0, "parting_Mo1–N4_Å": 2.5, "bonded": "Mo to 4 Mo; Cl to 1 Mo (×2); N to 1 Mo; O to 1 Mo"}, "after": {"eV_against_the_top_on_the_structures_mesh": -0.46, "parting_Mo1–N4_Å": 3.26, "bonded": "Mo to 3 Mo; Cl to 1 Mo; N to 1 Mo; O to 1 Mo"}}, "at_the_top": {"bonds_to_the_slab_Å": {"Mo1–Mo(s)": [2.66, 2.74, 2.87, 3.06], "Cl2–Mo(s)": [2.52], "Cl3–Mo(s)": [2.53], "N4–Mo(s)": [2.47], "O8–Mo(s)": [2.03]}, "own_bonds_Å": {"Mo1–Cl2": 2.39, "Mo1–Cl3": 2.46, "Mo1–N4": 2.5, "N4–H5": 1.03, "N4–H6": 1.03, "N4–H7": 1.05, "Mo1–O8": 1.83}, "bader_charge_e": -0.95, "bader_charges_e": {"Mo1": 1.15, "Cl2": -0.56, "Cl3": -0.62, "N4": -1.11, "H5": 0.4, "H6": 0.4, "H7": 0.35, "O8": -0.97}, "work_function_eV": {"clean": 4.15, "with_it": 3.91}, "d_band_centre_of_the_bonded_atoms_when_clean_eV": -0.3, "largest_move_of_a_slab_atom_Å": 0.14, "wavenumbers_cm-1": "139i 76 90 97 135 152 172 182 186 209 235 262 283 299 402 520 604 690 1176 1540 1561 3004 3322 3415", "structure_Å": "Mo1 0.00 0.00 1.71; Cl2 1.58 1.72 2.23; Cl3 -1.88 1.48 2.31; N4 -1.75 -1.73 2.17; H5 -2.27 -1.11 2.81; H6 -1.07 -2.30 2.69; H7 -2.46 -2.40 1.79; O8 1.08 -1.47 1.86; Mo(s) 1.24 1.33 -0.23; Mo(s) -1.70 -1.58 -0.29; Mo(s) -1.69 1.32 -0.20; Mo(s) 1.19 -1.62 -0.16"}}, "doubts": ["Some of these results are doubtful; see the notes after them."], "notes_on_the_results": {"doubts": ["NH3* had the program's warning on its electronic state: density in vacuum."]}, "run_times": ["a search for a fragment's poses with the learned potential PET-MAD (116 atoms): 1,158 s on 16 vCPUs (AMD EPYC).", "a search for a step's saddles with the learned potential PET-MAD (116 atoms): 1,308 s on 16 vCPUs (AMD EPYC).", "rev-vdW-DF2 search for a saddle and its ends in our DFT code, with the learned potential PET-MAD choosing the steps, 2 runs (116 atoms): 1,571 to 2,448 s each on 16 vCPUs (AMD EPYC, Intel Xeon).", "rev-vdW-DF2 relaxation of a slab in our DFT code (108 atoms): 56 s on 16 vCPUs (AMD EPYC).", "rev-vdW-DF2 single point on a slab in our DFT code, with a search for lower electronic states, 2 runs (108 atoms): 31 to 1,487 s each on 16 vCPUs (AMD EPYC, Intel Xeon).", "r²SCAN+rVV10 single point on a slab in our DFT code, with a search for lower electronic states, 2 runs (108 to 116 atoms): 209 to 227 s each on 16 vCPUs (AMD EPYC).", "optB88-vdW single point on a slab in our DFT code, with a search for lower electronic states, 2 runs (108 to 116 atoms): 95 s each on 16 vCPUs (AMD EPYC, Intel Xeon).", "RPBE single point on a slab in our DFT code, with a search for lower electronic states, 2 runs (108 to 116 atoms): 122 to 128 s each on 16 vCPUs (Intel Xeon).", "searches for saddles and their ends with a learned potential, and not DFT (116 atoms): 27 s on one shared H100.", "rev-vdW-DF2 single point on a slab in our DFT code, with a search for lower electronic states (116 atoms): 447 s on 32 vCPUs (Intel Xeon).", "rev-vdW-DF2 force constants of an adsorbate by finite differences in our DFT code, 2 runs (116 atoms): 1,137 to 2,181 s each on 16 vCPUs (AMD EPYC, Intel Xeon)."]}